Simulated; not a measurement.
{"formula": "Bi", "space_group": "R-3m", "property": "the elastic constants, and the bulk, shear and Young's moduli", "method": {"name": "small strains, starting from the crystal as relaxed in r²SCAN+D3", "program": "our DFT code", "run_in": "r²SCAN+D3", "as_run": ["Our DFT code strained the relaxed crystal, in r²SCAN+D3."], "by_quantity": ["bulk modulus: r²SCAN+D3, Hill's mean"], "in_general": "The cell is strained slightly along each independent direction, its atoms are relaxed, and the elastic constants are read from the stresses, in the ground state's own method and magnetic order. The moduli are Hill's means for a dense polycrystal at 0 K. They say how a perfect crystal gives at first, and nothing of when it yields or breaks. Our DFT code, VASP or ABINIT gives the forces and stresses, and our own scripts fit the constants to them. Outside our DFT code they also relax the atoms, and they correct VASP's stress for its cutoff."}, "notes": ["Our DFT code strained the relaxed crystal, in r²SCAN+D3."], "caution": "Some of these results are doubtful; see the notes after them.", "structure": {"cell": {"a": 4.515, "c": 12.082}, "sites": [["Bi", "6c", 0, 0, 0.2333]], "relaxed_in": "r²SCAN+D3", "starting_structure": "a measured one from the Crystallography Open Database"}, "values": {"bulk_modulus_in_GPa": 34, "shear_modulus_in_GPa": 17, "Young's_modulus_in_GPa": 43}, "notes_on_the_results": {"notes": ["Elastic constants in GPa (atoms relaxed under strains of about 2%, x along a and y in the plane of a and b): C₁₁ = 79.6, C₁₂ = 24.9, C₁₃ = 23.0, C₃₃ = 32.7, C₄₄ = 15.8, C₁₄ = −10.4.", "A polycrystal, by Hill's mean: bulk modulus 33.7 GPa, shear modulus 16.8 GPa, Young's modulus 43.3 GPa, Poisson's ratio 0.29. The crystal is so anisotropic that the mean is only a rough guide, since Reuss's and Voigt's bounds put the shear modulus between 13.8 and 19.9 GPa."]}, "run_times": {"this_calculation": ["Our DFT code, r²SCAN+D3 relaxation in a fixed cell for the elastic constants, 4 runs (2 atoms, 18×18×18 k-mesh, 4 steps): 40 to 98 s each on 16 vCPUs, summing to 4.8 min."]}}